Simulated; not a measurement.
{"formula": "Y3Ag2Ga9", "space_group": "Immm", "property": "orbital make-up of the electronic states", "method": {"name": "r²SCAN, with Löwdin's projections of the states", "program": "our DFT code", "known_error": "In our tests on 61 crystals, our DFT code and VASP agreed within 0.05 eV on a centre and 1 point on a share nine times in ten, but another choice of orbitals often changes a share by 10 to 60% of itself, and typically moves a centre by 0.1 eV, or by 0.3 for an early metal's d and 0.7 for a metal's p."}, "notes": ["Our DFT code projects the states on free atoms' orbitals, made orthogonal by Löwdin's method, and our own script averages over energy, so counts and shares are approximate.", "A shell's centre is the mean energy of the middle 80% of its filled states, over all its element's atoms, and its marks are the means around their 10% and 90% points. Its count includes its share of the bonds, so a formally empty shell has one too.", "Energies are from the Fermi level, and states are counted down to −12 eV, or −17 for Y 4d, Ga 4s and Ga 4p. A shell may have gaps between its marks, so its centre is a mean and needn't be a level. Weight in a distant band can pull a mark far out, and the centre too.", "Densities of states are of both spins, and are converged to about 5%, except beside narrow peaks and in dips. Those at the Fermi level are averaged over about 0.1 eV, so beside a steep edge they take in its tail.", "The rest of the states lies in shells that aren't named, such as most elements' outer s, or in no orbital, as between the atoms. Most metals' empty p shells aren't projected on, so their neighbours' counts and shares take in part of that weight.", "The d shell of Y is wide enough to take in part of the neighbours' states, so its weight in the filled states and at the Fermi level can be too high."], "values": {"filled_shells": {"Y 4d": {"electrons_per_atom": 2.2, "centre_eV": -2.55, "lower_mark_eV": -7.4, "upper_mark_eV": -0.3}, "Ag 4d": {"electrons_per_atom": 9.7, "centre_eV": -5.8, "lower_mark_eV": -6.8, "upper_mark_eV": -4.5}, "Ga 4s": {"electrons_per_atom": 1.1, "centre_eV": -7.01, "lower_mark_eV": -10.1, "upper_mark_eV": -2.3}, "Ga 4p": {"electrons_per_atom": 2.2, "centre_eV": -3.7, "lower_mark_eV": -8.3, "upper_mark_eV": -1.1}}, "states_at_the_fermi_level_per_eV_per_atom": 0.41, "mean_states_per_eV_per_atom_in_ranges_from_the_fermi_level": {"−1.5 to 0 eV": 0.32, "−0.3 to 0 eV": 0.35, "0 to 0.3 eV": 0.36, "0 to 1.5 eV": 0.36}, "shares_at_the_fermi_level_percent": {"Y 4d": 44, "Ga 4p": 36, "Ga 4s": 11, "Ag 4d": 3, "the rest": 6}, "states_at_the_fermi_level_per_eV_per_atom_of_its_element": {"Y 4d": 0.85, "Ag 4d": 0.091, "Ga 4s": 0.068, "Ga 4p": 0.23}}, "structure": {"cell": {"a": 4.206, "b": 9.999, "c": 12.57}, "sites": [["Y", "2a", 0, 0, 0], ["Y", "4i", 0, 0, 0.3188], ["Ag", "4h", 0, 0.221, 0.5], ["Ga", "2d", 0.5, 0, 0.5], ["Ga", "8l", 0, 0.275, 0.14], ["Ga", "8l", 0, 0.3752, 0.3341]], "relaxed_in": "r²SCAN", "starting_structure": "a calculated one from the Alexandria database"}, "ground_state": {"method": "r²SCAN", "program": "our DFT code", "energy_above_hull_meV_per_atom": 16, "magnetic_order": "none"}, "notes_on_the_results": {"notes": ["Within 1.5 eV of the Fermi level the density of states, per eV and atom and averaged over about 0.1 eV, is highest (0.49) at the upper end of that range. Within 1.5 eV of the Fermi level it is lowest (0.24) at +0.55 eV."]}, "run_times": {"this_property": ["Our DFT code, r²SCAN single point with density of states (14 atoms, 9×9×9 k-mesh, 17×17×17 k-mesh for the density of states): 2.2 min on 16 vCPUs (AMD EPYC)."]}}